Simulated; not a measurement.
{"formula": "La2CuSbS5", "space_group": "Ima2", "property": "second-order optical susceptibility", "method": {"name": "r²SCAN perturbation theory to third order, for the electrons at low frequency with the ions held", "program": "The DFT code, with our own scripts for the figures over directions", "known_error": "In our tests on 17 crystals with gaps over 1.5 eV in r²SCAN, a main entry was typically 15% from the one measured with infrared light and at worst 3 times it, in NaNO₂, and small entries were far rougher."}, "notes": ["The response has local fields but no excitons, and keeps r²SCAN's own gap, which is about 1.9 eV on its k-mesh, though a mesh can miss the band edges.", "d is half of χ⁽²⁾, in Voigt's notation with x, y and z along a, b and c. Symmetry, and Kleinman's at low frequency, gives the entries that aren't listed, and all change sign in the inverted crystal.", "A powder's d is Kurtz and Perry's root mean square over orientations, which ignores phase matching. The largest d is a size, without its sign.", "Copper's filled 3d levels lie too high in r²SCAN, which often makes the gap far too narrow, so the electrons' response may be several times too large.", "The values leave out spin–orbit coupling.", "The remaining notes are on the crystal's structure and ground state.", "r²SCAN puts Cu's and Ag's filled d levels too high, so such a compound's gap is typically 0.6 to 1.1 eV too narrow, and can close."], "values": {"powder_d_pm_per_V": 11.0, "largest_d_with_pump_and_harmonic_polarised_alike_pm_per_V": 17.1, "light_polarised_for_that_d": "at θ = 35° from z and φ = 90° from x", "d_pm_per_V": {"d33": -15.8, "d32": -10.5, "d31": 9.98}, "refractive_indices_for_light_polarised": {"along a": 3.199, "along b": 3.097, "along c": 3.057}, "miller_ratio_pm_per_V": 0.017}, "structure": {"cell": {"a": 13.302, "b": 7.603, "c": 7.71}, "sites": [["La", "4a", 0, 0, 0], ["La", "4b", 0.25, 0.1372, 0.387], ["Cu", "4a", 0, 0, 0.5357], ["Sb", "4b", 0.25, 0.6766, 0.2217], ["S", "4b", 0.25, 0.5111, 0.4994], ["S", "8c", 0.1019, 0.6574, 0.8327], ["S", "8c", 0.1044, 0.1815, 0.6717]], "relaxed_in": "r²SCAN", "starting_structure": "a calculated one from the Materials Project"}, "ground_state": {"method": "r²SCAN", "program": "dft", "energy_above_hull_meV_per_atom": 2, "magnetic_order": "none"}, "notes_on_the_results": {"notes": ["Miller's ratio is the powder's d over the cube of the mean linear susceptibility. The run bounds its own numerical error at 0.21 pm/V in an entry of d."]}, "run_times": {"this_property": ["r²SCAN DFPT Raman tensors and χ⁽²⁾ with their ground state (18 atoms, 3×3×3 k-mesh, 4×4×4 k-mesh for the density and further k-points of its own for the field's response): 3.0 min on 16 vCPUs (AMD EPYC)."]}}